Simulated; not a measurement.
{"formula": "Ba6Y2PtRu3O18", "space_group": "P3m1", "property": "effective masses", "method": {"name": "r²SCAN without spin–orbit coupling or phonons, as the bare bands' conductivity masses, averaged over each edge's carriers at 300 K", "program": "The DFT code and BoltzTraP2 26.3.1", "known_error": "We have no test on magnets or on bands as narrow as its electrons' and holes', whose masses depend strongly on the functional, and whose real carriers often hop as small polarons."}, "notes": ["A carrier's mass is the harmonic mean over directions.", "The distance to the next band is the least at one k-point, among the states within 0.1 eV of the edge.", "The masses are averaged over magnetic domains.", "Spin–orbit coupling on its heavy atoms can change the masses markedly.", "The moments are held in their order, which a real crystal may have lost at 300 K. Another order, even of nearly the same energy, can halve or double a heavy mass.", "Values are capped at 50 mₑ. A heavier mass is only rough, and the interpolation's noise can make it far too light.", "The remaining notes are on the crystal's structure and ground state.", "The magnetic orders were compared without spin–orbit coupling, which is strong on Ru, and can change which is lowest.", "r²SCAN can choose the wrong magnetic order, or give one to a crystal that really has none."], "caution": "Some of these results are doubtful; see the notes after them.", "structure": {"cell": {"a": 5.902, "c": 14.611}, "sites": [["Ba", "1a", 0, 0, 0], ["Ba", "1a", 0, 0, 0.4937], ["Ba", "1b", "1/3", "2/3", 0.1557], ["Ba", "1b", "1/3", "2/3", 0.8526], ["Ba", "1c", "2/3", "1/3", 0.3418], ["Ba", "1c", "2/3", "1/3", 0.6539], ["Y", "1a", 0, 0, 0.2472], ["Y", "1a", 0, 0, 0.751], ["Pt", "1b", "1/3", "2/3", 0.409], ["Ru", "1b", "1/3", "2/3", 0.5914], ["Ru", "1c", "2/3", "1/3", 0.0846], ["Ru", "1c", "2/3", "1/3", 0.9097], ["O", "3d", 0.1747, 0.8253, 0.3314], ["O", "3d", 0.1758, 0.8242, 0.6611], ["O", "3d", 0.4847, 0.5153, 0.5013], ["O", "3d", 0.5112, 0.4888, 0.9965], ["O", "3d", 0.8245, 0.1755, 0.1562], ["O", "3d", 0.824, 0.176, 0.8362]], "relaxed_in": "r²SCAN", "starting_structure": "a calculated one from the Materials Project"}, "values": {"electron_mass_mₑ": 3.5, "electron_masses_by_direction_mₑ": {"in the ab plane": 2.4, "along c": "over 50"}, "electron_density_of_states_mass_mₑ": 5.2, "effective_density_of_conduction_states_at_300_K_per_cm3": 2.9e+20, "distance_to_the_next_conduction_band_of_its_spin_eV": 0.16, "hole_mass_mₑ": 9.5, "hole_masses_by_direction_mₑ": {"in the ab plane": 6.4, "along c": "over 50"}, "hole_density_of_states_mass_mₑ": 5.7, "effective_density_of_valence_states_at_300_K_per_cm3": 3.4e+20, "distance_to_the_next_valence_band_of_its_spin_eV": 0.03}, "ground_state": {"method": "r²SCAN", "program": "dft", "energy_above_hull_meV_per_atom": 3, "magnetic_order": "antiferromagnetic"}, "notes_on_the_results": {"notes": ["Electrons: 2.36 mₑ in the ab plane and 780 along c, with a harmonic mean of 3.54. Their density-of-states mass, with all bands and valleys, is 5.17 mₑ. At the edge's own wavevector, the next band of its spin lies 0.30 eV higher. Among the states within 0.1 eV of the edge, that vertical distance falls to about 0.16 eV.", "Holes: 6.39 mₑ in the ab plane and 270 along c, with a harmonic mean of 9.48. Their density-of-states mass, with all bands and valleys, is 5.73 mₑ. At the edge's own wavevector, the next band of its spin lies 0.13 eV lower. Among the states within 0.1 eV of the edge, that vertical distance falls to about 0.03 eV.", "The gap of these bands, 0.43 eV, is well under HSE06's, 1.23, but HSE06 can overstate the gaps of such compounds, so either may be the nearer.", "The real crystal may be a metal, without these band edges.", "The magnetic cell is twice as large as the crystal's primitive cell. That folds the bands, so the next band can be the same one, brought from another wavevector.", "The remaining notes are on the crystal's structure and ground state.", "Without a U, the gap in r²SCAN of a compound with moments on an open d shell can be several times too narrow."]}, "run_times": {"this_property": ["r²SCAN single point with band energies, 8 runs (60 atoms, 72 k-points, spin-polarised): from 2.3 min (bands at 1 k-point) to 21 min (bands at 253 k-points) on 16 vCPUs (AMD EPYC), summing to 85 min.", "BoltzTraP2, band interpolation and Boltzmann transport (60 atoms, 14 bands, 396 irreducible k-points): 5 s on 4 vCPUs (Intel Xeon).", "Together these used 23 vCPU-hours."]}}